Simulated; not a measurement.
{"formula": "LaSiBO5", "space_group": "P3_121", "property": "orbital make-up of the electronic states", "method": {"name": "r²SCAN, with Löwdin's projections of the states", "program": "our DFT code", "known_error": "In our tests on 61 crystals, our DFT code and VASP agreed within 0.05 eV on a centre and 1 point on a share nine times in ten, but another choice of orbitals often changes a share by 10 to 60% of itself, and typically moves a centre by 0.1 eV, or by 0.3 for an early metal's d and 0.7 for a metal's p."}, "notes": ["Our DFT code projects the states on free atoms' orbitals, made orthogonal by Löwdin's method, and our own script averages over energy, so counts and shares are approximate.", "A shell's centre is the mean energy of the middle 80% of its filled states, over all its element's atoms, and its marks are the means around their 10% and 90% points. Its count includes its share of the bonds, so a formally empty shell has one too.", "What a shell has below the lowest energy that is counted, as in the 2s bands of N, O and F, is left out, so its count can be short.", "Energies are from the valence-band top, and states are counted down to −12 eV. A shell may have gaps between its marks, so its centre is a mean and needn't be a level. Weight in a distant band can pull a mark far out, and the centre too.", "The shares of the highest filled and the lowest empty state are means over any states that are degenerate with them. Those within 0.3 eV can differ, since a flatter band nearby can outweigh that state.", "The rest of the states lies in shells that aren't named, such as most elements' outer s, or in no orbital, as between the atoms. Most metals' empty p shells aren't projected on, so their neighbours' counts and shares take in part of that weight.", "The d shell of La is wide enough to take in part of the neighbours' states, so its weight in the filled states can be too high.", "The f shell of La is empty in the free atom, so its count is mixed in from other states, and its weight in the filled states depends much on the projection.", "r²SCAN puts the empty f levels of La too low, so their share of the lowest empty states can be too high.", "The remaining notes are on the crystal's structure and ground state.", "The gap in r²SCAN is typically 20 to 30% too narrow, by our tests."], "values": {"filled_shells": {"La 5d": {"electrons_per_atom": 1.0, "centre_eV": -3.06, "lower_mark_eV": -5.5, "upper_mark_eV": -1.3}, "La 4f": {"electrons_per_atom": 0.2, "centre_eV": -2.07, "lower_mark_eV": -4.6, "upper_mark_eV": -0.9}, "Si 3p": {"electrons_per_atom": 0.9, "centre_eV": -4.43, "lower_mark_eV": -7.3, "upper_mark_eV": -2.1}, "B 2p": {"electrons_per_atom": 1.0, "centre_eV": -6.14, "lower_mark_eV": -7.9, "upper_mark_eV": -3.3}, "O 2p": {"electrons_per_atom": 5.0, "centre_eV": -3.02, "lower_mark_eV": -6.9, "upper_mark_eV": -1.0}}, "shares_within_0.3_eV_of_the_valence_band_top_percent": {"O 2p": 95, "La 5d": 2, "La 4f": 1, "the rest": 1}, "shares_within_0.3_eV_of_the_conduction_band_bottom_percent": {"La 4f": 97, "La 5d": 2, "O 2p": 1}, "shares_of_the_highest_filled_state_percent": {"O 2p": 97, "La 4f": 1, "La 5d": 1, "the rest": 1}, "shares_of_the_lowest_empty_state_percent": {"La 4f": 96, "La 5d": 3, "the rest": 1}}, "structure": {"cell": {"a": 6.839, "c": 6.797}, "sites": [["La", "3a", 0.3981, 0, "1/3"], ["Si", "3b", 0.4165, 0, "5/6"], ["B", "3a", 0.8917, 0, "1/3"], ["O", "3b", 0.9607, 0, "5/6"], ["O", "6c", 0.1371, 0.6042, 0.3308], ["O", "6c", 0.1526, 0.3434, 0.0289]], "relaxed_in": "r²SCAN", "starting_structure": "a measured one from the Crystallography Open Database"}, "ground_state": {"method": "r²SCAN", "program": "our DFT code", "energy_above_hull_meV_per_atom": 0, "magnetic_order": "none"}, "notes_on_the_results": {"notes": ["The remaining notes are on the crystal's structure and ground state.", "The crystal's relaxation began in space group P3_1 with 24 atoms in the primitive cell, and ended within 0.03 Å of the higher symmetry of space group P3_121."]}, "run_times": {"this_property": ["Our DFT code, r²SCAN single point with density of states (24 atoms, 100 k-points, 800-point k-mesh for the density of states): 37 s on 16 vCPUs (AMD EPYC)."]}}